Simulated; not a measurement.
{"step": "HfHNF* → HfNF* + H*", "face": "HfN(100)", "about": "Part of a network of reactions for the thermal atomic layer deposition of HfN on itself. The slab was cut from the crystal at rev-vdW-DF2's lattice (a = 4.529 Å), and is 6.9 Å thick, with its lowest 50% of atoms held and Hf and N outermost. In rev-vdW-DF2 it had the lowest surface energy of 6 endings with the film's own formula, of 6 low-index faces that aren't polar, each in its smallest cell. In rev-vdW-DF2's tests of this slab with Cl, CO and an adatom, a finer k-mesh than the energies' moved an energy of adsorption by up to 0.02 eV (1.1%), a wider cell (where the site was the same) by 0.01 eV (0.6%), and more held layers by 0.07 eV (3.0%), where the percentages are of those energies' mean size. Its low work function can bring the program's warning of density in the vacuum, but 7.5 Å more vacuum moved the energies of NH₃, NH₂ and Br by at most 0.001 eV (0.1% of their binding). Vibrations are taken on a rigid slab, so by the reduced mass the stretch of a bond to one of its N, other than H's, can be a quarter or more too low.", "method": "Plane-wave PAW DFT in our DFT code. rev-vdW-DF2 made the structures and vibrations, from starts that learned potentials proposed, and r²SCAN+rVV10, optB88-vdW and RPBE are single points on those structures. optB88-vdW is close kin to rev-vdW-DF2, so their agreement shows little, and RPBE has no dispersion, so it binds large fragments too weakly. A star marks what is adsorbed. Each fragment is alone in its cell on a clean face, where a film that grows is crowded and rough. Energies are electronic, with no zero-point energy unless they say so. The slab is Hf40N40, with its lowest 40 atoms held, in a cell of 1.03 nm² by 25 Å, with a dipole correction. Its k-mesh is 2×2 shifted for structures and 3×3 for energies, which are extrapolated from a Gaussian smearing of 0.2 eV. Each energy had a search for lower electronic states. rev-vdW-DF2's also tested for a magnet, and the other methods have spin only where it found one. Wavenumbers are with the slab held still, so by the reduced mass the stretch of a bond to one of its atoms is too low, by up to about half where that atom is much the lighter. Reactants and products are each at their lowest found, and apart, from runs that aren't among those timed here. Atoms count as bonded within 1.22 times the sum of their covalent radii plus 0.1 Å, and hollows of different stacking aren't told apart.", "search": "The learned potential PET-MAD began 18 scans and 40 guesses with the bonds half made, and refined the lowest, which it also tried at 24 other places. Another learned potential climbed from 32 copies of the lowest tops. DFT tried 1 of the lowest paths, and a lower one may exist. Moves between sites and conformers are taken to be faster than the step. One calculator jumped between all these structures, which is the likely cause of any warning on its trajectory's energy.", "known_errors": ["Against 15 barriers of small molecules on Ru, Rh, Ir and NiAl, derived from measurements (three are those of functionals that match molecular beams, one of them RPBE), the mean absolute error was 0.41 eV (46% of the mean size) in rev-vdW-DF2, 0.50 (55%) in r²SCAN+rVV10, 0.35 (39%) in optB88-vdW and 0.16 (18%) in RPBE. On average rev-vdW-DF2 put the 7 from the gas 0.56 eV (77%) too low, the 5 splittings on the surface 0.29 eV (31%) too low and the 3 recombinations 0.28 eV (22%) too high. In rev-vdW-DF2, 29 differences between them of over 0.2 eV (0.87 on average) were 58% off, and 86% had the right sign. So rev-vdW-DF2 missed our pass mark (0.2 eV and 25%, with differences under 50% off and 85% right in sign). RPBE met it. Trends between faces are barely tested. No measured case had a halogen, a precursor or a large ligand, or was on Mo or a silicide.", "In all 26 whole reactions that were checked against tabulated enthalpies (of metal halides, carbonyls and RuO₄), all four methods put the way from the gaseous precursor to the film too far uphill, by a mean 1.6 to 1.9 eV a molecule (47% to 57% of the mean size). Their spread doesn't show this error, and how it's shared among the steps is unknown.", "A random 162 steps were searched again on PET-MAD alone, about three times as hard and from another seed. In rev-vdW-DF2 its top was over 0.1 eV lower (about 14% of a typical barrier) in 24, and that much higher in 11. Only 10 of the lower ones were converged saddles that lead to the products, and those were at most 0.5 eV lower.", "As a test of the program alone, VASP made r²SCAN+rVV10 single points on the same structures for 1099 steps of smaller fragments without spin. Its barriers differed from our DFT code's by a mean 0.004 eV (0.6% of their mean size), and by at most 0.03."], "outcome": "The top is a saddle that was converged on DFT's forces, with a negative curvature along its mode. DFT relaxations from its two sides gave the structures before and after it. Those could stop at 0.05 eV/Å, so either may be a shelf and no true minimum.", "top_above_the_reactants_eV": {"rev-vdW-DF2": 1.04, "r²SCAN+rVV10": 0.96, "optB88-vdW": 0.97, "RPBE": 0.99, "range": "0.08 eV, 8% of their mean size (0.08 eV without RPBE)"}, "reaction_energy_eV": {"rev-vdW-DF2": 0.63, "r²SCAN+rVV10": 0.48, "optB88-vdW": 0.52, "RPBE": 0.48, "range": "0.15 eV, 28% of their mean size (0.15 eV without RPBE)", "signs": "agree"}, "rates": {"about": "By transition-state theory, at kT/h over the highest in free energy of the top and the two sides, with no tunnelling, diffusion or count of equivalent paths. Where two fragments meet, a constant is per site, and is to be multiplied by both coverages. The adsorbate's atoms vibrate harmonically on a rigid slab, with imaginary modes and those under 50 cm⁻¹ raised to that, which understates the entropy of what is loosely bound.", "°C": [200, 300, 400], "forward": {"rev-vdW-DF2_zero_point_change_to_the_top_eV": -0.06, "rev-vdW-DF2_prefactor_over_the_top_at_300_°C_per_s": "2.1e+13", "log10_rate_constant_per_s": {"rev-vdW-DF2": [2.8, 4.7, 6.1], "r²SCAN+rVV10": [3.7, 5.4, 6.7], "optB88-vdW": [3.6, 5.4, 6.6], "RPBE": [3.4, 5.2, 6.4], "range": [0.9, 0.7, 0.6], "range_without_RPBE": [0.9, 0.7, 0.6]}}, "backward": {"rev-vdW-DF2_zero_point_change_to_the_top_eV": -0.02, "rev-vdW-DF2_prefactor_over_the_top_at_300_°C_per_s": "6.2e+12", "log10_rate_constant_per_s": {"rev-vdW-DF2": [8.6, 9.3, 9.9], "r²SCAN+rVV10": [7.8, 8.7, 9.4], "optB88-vdW": [8.2, 9.0, 9.6], "RPBE": [7.6, 8.5, 9.2], "range": [1.0, 0.8, 0.7], "range_without_RPBE": [0.8, 0.6, 0.5]}}}, "in_rev-vdW-DF2": {"apart": {"HfHNF*": "Hf to 4 Hf and 1 N; F to 1 Hf; H to 1 Hf; N to 1 Hf", "HfNF*": "Hf to 4 Hf and 1 N; F to 1 Hf; N to 1 Hf", "H*": "H to 1 Hf"}, "along_the_path": {"before": {"eV_against_the_top_on_the_structures_mesh": -0.9, "parting_Hf1–H3_Å": 1.97, "bonded": "Hf to 4 Hf and 1 N; F to 1 Hf; H to 1 Hf; N to 1 Hf"}, "top": {"eV_against_the_top_on_the_structures_mesh": 0.0, "parting_Hf1–H3_Å": 3.43, "bonded": "Hf to 4 Hf and 1 N; F to 1 Hf; H to 1 Hf; N to 1 Hf"}, "after": {"eV_against_the_top_on_the_structures_mesh": -0.05, "parting_Hf1–H3_Å": 3.8, "bonded": "Hf to 4 Hf and 1 N; F to 1 Hf; H to 2 Hf; N to 1 Hf"}}, "at_the_top": {"bonds_to_the_slab_Å": {"Hf1–N(s)": [2.11], "Hf1–Hf(s)": [3.0, 3.1, 3.21, 3.28], "F2–Hf(s)": [2.12], "H3–Hf(s)": [1.99], "N4–Hf(s)": [1.95]}, "own_bonds_Å": {"Hf1–F2": 2.21, "Hf1–N4": 1.92}, "bader_charge_e": -1.4, "bader_charges_e": {"Hf1": 1.43, "F2": -0.8, "H3": -0.55, "N4": -1.47}, "work_function_eV": {"clean": 2.87, "with_it": 3.72}, "d_band_centre_of_the_bonded_atoms_when_clean_eV": 1.44, "largest_move_of_a_slab_atom_Å": 0.39, "wavenumbers_cm-1": "347i 59 106 132 150 165 299 365 643 737 740 1232", "structure_Å": "Hf1 0.00 0.00 2.12; F2 1.12 1.90 2.09; H3 3.34 -0.62 1.67; N4 -0.72 -1.78 2.15; Hf(s) 2.29 -1.09 0.05; Hf(s) -0.90 -2.16 0.24; Hf(s) 1.19 2.06 -0.03; Hf(s) -2.01 0.99 -0.02; N(s) 0.16 -0.03 0.02"}}, "run_times": ["a search for a fragment's poses with the learned potential PET-MAD (84 atoms): 283 s on 16 vCPUs (Intel Xeon).", "a search for a step's saddles with the learned potential PET-MAD (84 atoms): 698 s on 16 vCPUs (Intel Xeon).", "rev-vdW-DF2 search for a saddle and its ends in our DFT code, with the learned potential PET-MAD choosing the steps (84 atoms): 691 s on 16 vCPUs (Intel Xeon).", "rev-vdW-DF2 relaxation of a slab in our DFT code (80 atoms): 41 s on 16 vCPUs (AMD EPYC).", "rev-vdW-DF2 single point on a slab in our DFT code, with a search for lower electronic states, 3 runs (80 to 84 atoms): 50 to 1,143 s each on 16 vCPUs (AMD EPYC, Intel Xeon).", "r²SCAN+rVV10 single point on a slab in our DFT code, with a search for lower electronic states, 2 runs (80 to 84 atoms): 165 to 185 s each on 16 vCPUs (AMD EPYC).", "optB88-vdW single point on a slab in our DFT code, with a search for lower electronic states, 2 runs (80 to 84 atoms): 68 to 71 s each on 16 vCPUs (AMD EPYC).", "RPBE single point on a slab in our DFT code, with a search for lower electronic states, 2 runs (80 to 84 atoms): 60 to 65 s each on 16 vCPUs (AMD EPYC).", "searches for saddles and their ends with a learned potential, and not DFT (84 atoms): 27 s on one shared H100.", "rev-vdW-DF2 force constants of an adsorbate by finite differences in our DFT code (84 atoms): 336 s on 16 vCPUs (AMD EPYC)."]}